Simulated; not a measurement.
{"formula": "HIO3", "space_group": "P2_12_12_1", "property": "phonon spectrum", "method": {"name": "harmonic phonons by finite displacements in r²SCAN+rVV10", "program": "The DFT code for the forces and phonopy 4.13 for the dynamical matrices, with our own scripts for the force constants, their interpolation and the sums", "known_error": "In our tests of r²SCAN on insulators without moments, the highest optical frequency at Γ, without any longitudinal shift, was typically 1.3% from the measured one (91 crystals) and the entropy at 298 K 1.2% (62), with nine in ten within about 6 and 4%, but one soft polar mode was 30% too low. Those tests had phonopy's usual interpolation, and not this one, which hasn't been tested against measurement. It's least sure for the softest sound waves, which it can make too stiff or too soft, and so for the displacements, above all in layers, chains or molecules."}, "notes": ["The force constants are from frozen waves at 8 distinct wavevectors, on a superlattice that is at least 10 Å across.", "The LO–TO splitting is from Born charges and ε∞ found by perturbation theory with r²SCAN.", "The optical frequencies at Γ are without the shift of the longitudinal modes.", "The sums over the modes are given whether or not the crystal survives to each temperature, and leave out anharmonicity and thermal expansion.", "An instability between the calculated wavevectors could be missed, as could a weak one to a uniform strain.", "The Debye temperature is that of a Debye spectrum with the same mean frequency, and can lie far from the usual one, which rests on the sound waves.", "Wavevectors q are in the reciprocal axes of the conventional cell.", "The values leave out spin–orbit coupling.", "The remaining notes are on the crystal's structure and ground state.", "The gap in r²SCAN+rVV10 is typically 20 to 30% too narrow, by our tests.", "With spin–orbit coupling a gap in r²SCAN+rVV10 is usually too narrow, so it needn't be nearer the real one than the gap without."], "caution": "Some of these results are doubtful; see the notes after them.", "structure": {"cell": {"a": 5.449, "b": 5.782, "c": 7.587}, "sites": [["H", "4a", 0.2411, 0.1755, 0.3678], ["I", "4a", 0.2102, 0.5916, 0.338], ["O", "4a", 0.0724, 0.9748, 0.2566], ["O", "4a", 0.1, 0.6657, 0.5538], ["O", "4a", 0.16, 0.6968, 0.9203]], "relaxed_in": "r²SCAN+rVV10", "starting_structure": "a measured one, of the deuterated compound, from the Crystallography Open Database"}, "values": {"has_imaginary_modes": false, "highest_frequency_cm-1": 3182, "optical_frequencies_at_gamma_cm-1": [66, 80, 95, 106, 107, 127, 130, 132, 139, 151, 167, 167, 168, 181, 185, 191, 210, 214, 236, 238, 242, 298, 299, 316, 317, 322, 329, 340, 341, 350, 370, 382, 389, 599, 601, 602, 610, 624, 633, 642, 655, 686, 688, 701, 750, 758, 783, 788, 831, 1195, 1195, 1197, 1198, 3117, 3121, 3150, 3150], "highest_longitudinal_frequency_at_gamma_cm-1": 3182, "frequencies_at_zone_boundary_cm-1": {"q = (0, 0, 1/2)": [43, 43, 50, 50, 76, 76, 100, 100, 125, 125, 145, 145, 154, 154, 164, 164, 186, 186, 210, 210, 227, 227, 232, 232, 301, 301, 310, 310, 335, 335, 350, 350, 364, 364, 384, 384, 600, 600, 610, 610, 626, 626, 651, 651, 687, 687, 753, 753, 773, 773, 836, 836, 1195, 1195, 1199, 1199, 3119, 3119, 3154, 3154], "q = (1/2, 0, 0)": [53, 53, 66, 66, 73, 73, 100, 100, 116, 116, 149, 149, 152, 152, 171, 171, 180, 180, 215, 215, 221, 221, 246, 246, 300, 300, 319, 319, 331, 331, 341, 341, 364, 364, 384, 384, 603, 603, 617, 617, 631, 631, 644, 644, 684, 684, 731, 731, 774, 774, 821, 821, 1195, 1195, 1199, 1199, 3121, 3121, 3152, 3152], "q = (1/2, 1/2, 0)": [57, 57, 69, 69, 81, 81, 119, 119, 127, 127, 132, 132, 152, 152, 158, 158, 184, 184, 217, 217, 239, 239, 250, 250, 316, 316, 321, 321, 340, 340, 348, 348, 373, 373, 380, 380, 589, 589, 593, 593, 633, 633, 641, 641, 712, 712, 718, 718, 783, 783, 803, 803, 1194, 1194, 1200, 1200, 3143, 3143, 3160, 3160], "q = (1/2, 0, 1/2)": [60, 60, 63, 63, 91, 91, 100, 100, 103, 103, 142, 142, 165, 165, 165, 165, 185, 185, 206, 206, 229, 229, 232, 232, 300, 300, 322, 322, 331, 331, 350, 350, 362, 362, 383, 383, 605, 605, 607, 607, 631, 631, 646, 646, 688, 688, 717, 717, 785, 785, 822, 822, 1195, 1195, 1198, 1198, 3121, 3121, 3151, 3151], "q = (0, 1/2, 0)": [64, 64, 71, 71, 79, 79, 94, 94, 123, 123, 145, 145, 146, 146, 173, 173, 189, 189, 211, 211, 236, 236, 253, 253, 305, 305, 324, 324, 333, 333, 356, 356, 372, 372, 392, 392, 593, 593, 609, 609, 623, 623, 651, 651, 702, 702, 733, 733, 765, 765, 811, 811, 1194, 1194, 1200, 1200, 3143, 3143, 3165, 3165], "q = (0, 1/2, 1/2)": [68, 68, 70, 70, 89, 89, 103, 103, 113, 113, 127, 127, 164, 164, 166, 166, 197, 197, 204, 204, 239, 239, 245, 245, 311, 311, 322, 322, 333, 333, 366, 366, 368, 368, 381, 381, 587, 587, 599, 599, 631, 631, 652, 652, 703, 703, 728, 728, 783, 783, 806, 806, 1195, 1195, 1199, 1199, 3147, 3147, 3157, 3157], "q = (1/2, 1/2, 1/2)": [69, 69, 69, 69, 92, 92, 92, 92, 129, 129, 129, 129, 161, 161, 161, 161, 199, 199, 199, 199, 240, 240, 240, 240, 325, 325, 325, 325, 344, 344, 344, 344, 375, 375, 375, 375, 595, 595, 595, 595, 631, 631, 631, 631, 716, 716, 716, 716, 795, 795, 795, 795, 1197, 1197, 1197, 1197, 3150, 3150, 3150, 3150]}, "dispersion_cm-1": {"(ζ, 0, 0)": {"ζ = 0": [0, 0, 0, 66, 80, 95, 106, 107, 130, 132, 132, 139, 151, 167, 168, 172, 181, 185, 208, 210, 214, 238, 240, 242, 298, 299, 317, 322, 329, 331, 341, 349, 350, 370, 383, 389, 599, 601, 602, 624, 633, 642, 644, 656, 686, 688, 701, 758, 765, 788, 814, 831, 1195, 1195, 1197, 1202, 3117, 3121, 3150, 3160], "ζ = 1/4*": [31, 36, 46, 66, 78, 89, 102, 104, 120, 127, 139, 141, 153, 163, 170, 172, 180, 181, 211, 212, 217, 230, 243, 245, 299, 300, 320, 320, 324, 335, 338, 347, 355, 369, 382, 388, 600, 603, 607, 623, 631, 637, 646, 650, 686, 686, 711, 750, 766, 783, 816, 828, 1195, 1195, 1197, 1201, 3120, 3121, 3151, 3156], "ζ = 1/2": [53, 53, 66, 66, 73, 73, 100, 100, 116, 116, 149, 149, 152, 152, 171, 171, 180, 180, 215, 215, 221, 221, 246, 246, 300, 300, 319, 319, 331, 331, 341, 341, 364, 364, 384, 384, 603, 603, 617, 617, 631, 631, 644, 644, 684, 684, 731, 731, 774, 774, 821, 821, 1195, 1195, 1199, 1199, 3121, 3121, 3152, 3152]}, "(0, ζ, 0)": {"ζ = 0": [0, 0, 0, 66, 80, 95, 106, 107, 127, 131, 132, 143, 151, 167, 167, 173, 181, 185, 191, 210, 214, 236, 242, 260, 298, 316, 317, 322, 329, 333, 340, 341, 370, 382, 389, 408, 601, 602, 610, 616, 624, 642, 643, 655, 686, 701, 721, 750, 758, 783, 788, 836, 1195, 1196, 1197, 1198, 3117, 3150, 3150, 3182], "ζ = 1/4*": [31, 34, 54, 78, 80, 89, 99, 109, 117, 129, 136, 142, 150, 151, 174, 177, 181, 197, 200, 202, 233, 233, 248, 256, 304, 311, 315, 326, 329, 338, 339, 354, 368, 382, 387, 403, 598, 598, 610, 617, 622, 627, 647, 654, 695, 700, 724, 745, 760, 774, 797, 828, 1194, 1195, 1198, 1199, 3127, 3149, 3155, 3177], "ζ = 1/2": [64, 64, 71, 71, 79, 79, 94, 94, 123, 123, 145, 145, 146, 146, 173, 173, 189, 189, 211, 211, 236, 236, 253, 253, 305, 305, 324, 324, 333, 333, 356, 356, 372, 372, 392, 392, 593, 593, 609, 609, 623, 623, 651, 651, 702, 702, 733, 733, 765, 765, 811, 811, 1194, 1194, 1200, 1200, 3143, 3143, 3165, 3165]}, "(0, 0, ζ)": {"ζ = 0": [0, 0, 0, 66, 82, 95, 106, 108, 127, 130, 132, 139, 151, 167, 168, 176, 181, 185, 191, 210, 214, 236, 238, 243, 298, 299, 316, 317, 329, 340, 341, 349, 350, 370, 382, 390, 599, 601, 606, 610, 629, 633, 642, 655, 686, 688, 750, 758, 759, 783, 831, 840, 1195, 1195, 1198, 1200, 3117, 3121, 3150, 3159], "ζ = 1/4*": [23, 26, 38, 59, 73, 94, 102, 111, 118, 128, 135, 146, 152, 162, 167, 169, 181, 191, 198, 212, 219, 233, 236, 238, 299, 301, 311, 316, 330, 337, 348, 350, 355, 369, 382, 388, 599, 601, 607, 610, 627, 630, 646, 654, 687, 688, 751, 755, 765, 780, 833, 839, 1195, 1195, 1198, 1200, 3118, 3121, 3151, 3158], "ζ = 1/2": [43, 43, 50, 50, 76, 76, 100, 100, 125, 125, 145, 145, 154, 154, 164, 164, 186, 186, 210, 210, 227, 227, 232, 232, 301, 301, 310, 310, 335, 335, 350, 350, 364, 364, 384, 384, 600, 600, 610, 610, 626, 626, 651, 651, 687, 687, 753, 753, 773, 773, 836, 836, 1195, 1195, 1199, 1199, 3119, 3119, 3154, 3154]}}, "density_of_states": {"bin_width_cm-1": 200, "percent_of_modes": [30, 30, 3, 21, 3, 6, 0, 0, 0, 0, 0, 0, 0, 0, 0, 7]}, "mean_frequency_cm-1": 600, "mean_frequency_by_element_cm-1": {"H": 1577, "I": 189, "O": 412}, "debye_temperature_of_the_mean_frequency_K": 1151, "widest_gap_cm-1": 1915, "branch_groups": [{"branches": 24, "range_cm-1": [0, 260], "kinetic_energy_percent": {"O": 58, "I": 41}}, {"branches": 12, "range_cm-1": [298, 408], "kinetic_energy_percent": {"O": 90}}, {"branches": 8, "range_cm-1": [587, 656], "kinetic_energy_percent": {"O": 48, "H": 46}}, {"branches": 8, "range_cm-1": [684, 840], "kinetic_energy_percent": {"O": 87, "I": 10}}, {"branches": 4, "range_cm-1": [1194, 1202], "kinetic_energy_percent": {"H": 94}}, {"branches": 4, "range_cm-1": [3117, 3182], "kinetic_energy_percent": {"H": 94}}], "zero_point_energy_meV_per_atom": 111.6, "vibrational_free_energy_meV_per_atom": {"50 K": 111, "100 K": 109, "200 K": 100, "298 K": 83, "600 K": 2, "1000 K": -156}, "vibrational_entropy_J_per_K_mol_atoms": {"50 K": 1.8, "100 K": 5.7, "200 K": 13.0, "298 K": 18.9, "600 K": 32.1, "1000 K": 43.3}, "isochoric_heat_capacity_J_per_K_mol_atoms": {"50 K": 3.5, "100 K": 7.8, "200 K": 13.3, "298 K": 16.5, "600 K": 20.8, "1000 K": 22.6}, "isochoric_specific_heat_at_298_K_J_per_g_K": 0.47, "mean_on_site_force_constant_N_per_m": {"H": 218, "I": 565, "O": 261}, "rms_displacement_along_one_axis_at_298_K_Å": {"H": 0.169, "I": 0.091, "O": 0.116}, "rms_displacement_along_one_axis_at_0_K_Å": {"H": 0.136, "I": 0.036, "O": 0.065}, "rms_displacement_by_axis_at_298_K_Å": {"H": {"a": 0.175, "b": 0.134, "c": 0.191}, "I": {"a": 0.092, "b": 0.094, "c": 0.086}, "O": {"a": 0.119, "b": 0.114, "c": 0.114}}}, "measured": ["Measured: standard entropy 118 J/(mol K), or 23.6 J/(K·mol of atoms).", "Measured: standard entropy 118 J/(mol K)."], "ground_state": {"method": "r²SCAN+rVV10", "program": "dft", "energy_above_hull_meV_per_atom": 0, "magnetic_order": "none"}, "notes_on_the_results": {"notes": ["For the interpolation, each force constant, apart from the dipoles' part, which is summed by Ewald's method, is shared among its pair's periodic images, with weights that fall as the seventh power of their distance, and the shares are then adjusted to meet Born and Huang's conditions of rotational invariance and zero stress. That leaves the modes at the superlattice's own wavevectors as they were calculated.", "The zone's boundary is listed only where a wave doubles the cell. The softest mode there has 74% of its kinetic energy on I and 25% on O, and moves the atoms mostly along b.", "The displacements are rough, since they rest on long waves that slide layers, chains or molecules past one another.", "The dispersion's lines are in the reciprocal axes of the conventional cell, and run from Γ up to the wave that doubles the primitive cell. A point with * is interpolated, which is least sure for the lowest branches, and can make a real mode imaginary, or an imaginary one real. At ζ = 0 the longitudinal modes have their shift for that direction.", "The remaining notes are on the crystal's structure and ground state.", "Its volume ends 5% smaller than in the measured structure from which it began. The calculation leaves out thermal and zero-point expansion."]}, "run_times": {"this_property": ["r²SCAN+rVV10 single point (20 atoms, 64 k-points): 22 s on 4 vCPUs (AMD EPYC).", "r²SCAN+rVV10 single point, 135 runs: from 6 s (20 atoms, 64 k-points) to 22 s (40 atoms, 32 k-points) on 16 vCPUs (AMD EPYC), summing to 32 min.", "r²SCAN DFPT permittivity and Born charges with their ground state (20 atoms, 36 k-points, further k-points of its own for the field's response): 17 s on 16 vCPUs (AMD EPYC).", "phonopy, phonon spectrum and thermal properties from given force constants (20 atoms): 4 s on 4 vCPUs (AMD EPYC).", "phonopy, phonon spectrum and thermal properties from given force constants (20 atoms): 31 s on 1 vCPU (Intel Xeon).", "phonopy, phonon density of states from given force constants (20 atoms): 7 s on 1 vCPU (Intel Xeon).", "phonopy, phonon dispersion from given force constants (20 atoms): 1 s on 1 vCPU (Intel Xeon).", "Together these used 8.7 vCPU-hours."]}}